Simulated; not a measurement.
{"formula": "CaWN3", "space_group": "C2/m", "property": "band gap", "method": {"name": "HSE06, without phonons or spin–orbit coupling, but for the values that name the coupling", "program": "dft", "known_error": "In our tests on 150 semiconductors to which it gave 1 to 4 eV, HSE06 missed the measured gap by 0.3 eV on average, and was up to about 1 eV too narrow in ionic ones."}, "notes": ["HSE06's band edges were sought on its k-mesh, at points where the ground state's bands lie at or near their edges, and where its own levels pointed to a narrower gap. So a place that symmetry doesn't fix is usually taken from those bands, and is only rough.", "The change that spin–orbit coupling makes to the gap is from HSE06 made self-consistent with it.", "Coordinates of k are in the reciprocal axes of the conventional cell."], "structure": {"cell": {"a": 14.426, "b": 3.618, "c": 5.778, "beta": 106.27}, "sites": [["Ca", "4i", 0.0897, 0, 0.291], ["W", "4i", 0.343, 0, 0.1253], ["N", "4i", 0.1918, 0, 0.0214], ["N", "4i", 0.3703, 0, 0.4443], ["N", "4i", 0.4656, 0, 0.0564]], "relaxed_in": "r²SCAN", "starting_structure": "a calculated one from the Materials Project"}, "values": {"band_gap_eV": 1.44, "gap_type": "indirect", "valence_top_at": "near k = (1, 0.42, 0)", "conduction_bottom_at": "zone-boundary point k = (1, 0, 0)", "least_direct_gap_eV": 1.48, "least_direct_gap_at": "zone-boundary point k = (1, 0, 0)", "band_gap_with_spin_orbit_eV": 1.44, "least_direct_gap_with_spin_orbit_eV": 1.47}, "ground_state": {"method": "r²SCAN", "program": "dft", "energy_above_hull_meV_per_atom": 103, "band_gap_eV": 0.85, "band_gap_with_spin_orbit_eV": 0.84, "magnetic_order": "none"}, "notes_on_the_results": {"notes": ["The remaining notes are on the crystal's structure and ground state.", "Another structure of this formula, one built by analogy with a form of SrWN₃, in space group P1, lies 15 meV per atom below the crystal."]}, "run_times": {"this_property": ["HSE06 single point with band energies, 2 runs (10 atoms): 9 s (36 k-points, bands at 1 k-point) and 20 s (135 k-points, bands at 6 k-points) on 16 vCPUs (AMD EPYC).", "HSE06+SOC single point with band energies (10 atoms, 36 k-points, bands at 1 k-point): 51 s on 16 vCPUs (AMD EPYC).", "Together these used 21 vCPU-minutes."]}}